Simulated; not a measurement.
{"conductor": "Ir (fcc)", "boundary": "Σ3 (111)[1-10] symmetric tilt boundary (the coherent twin)", "disorientation_deg": 60.0, "guest": "N", "series": ["The resistance that guests add to the Σ3 (111)[1-10] symmetric tilt boundary of Ir (fcc)", "The resistance that N adds to conductors' grain boundaries"], "method": "Landauer transmission at zero bias between two semi-infinite perfect crystals, from plane-wave PAW DFT in our DFT code, in r²SCAN, PBEsol, LAK (the meta-GGA of Lebeda, Aschebrock and Kümmel) and PBEsol+SOC (with spin–orbit coupling), all on one structure. The junction's potential comes from a slab of 70 atoms, with about 15 Å or more of each crystal, k-points that span 38 Å or more, a Gaussian smearing of 0.1 eV and no search for lower electronic states. Each crystal's potential comes from a bulk run of its own. The plane waves fade out smoothly around 570 eV in r²SCAN, 480 eV in PBEsol, 570 eV in LAK and 480 eV in PBEsol+SOC. The conductance per area, G, is averaged over the electrons' energies at 300 K, with the atoms at rest, and is summed over 1,084 inequivalent k-points in r²SCAN, which the program refined. With G₁ and G₂ the perfect crystals' ballistic conductances, the specific resistance is 1/G − (1/G₁ + 1/G₂)/2, a formula that takes the arriving electrons' directions to be randomised. 1 fΩ m² is 10⁻¹⁵ Ω m². Those sizes and methods are of the cell with 5.21 guests per nm². The clean boundary has the same cutoffs, in its own repeat.", "structure_found_by": "The clean boundary is flat, ordered and at 0 K. 3,887 trials on interatomic potentials, ranked by the learned potential PET-MAD, proposed its forms. r²SCAN relaxed the best in a periodic bicrystal, whose boundaries are about 13 Å apart, and this is the lowest that ended soundly, or the simplest that ties with it. It was then set between two perfect crystals at r²SCAN's lattice, which were held at the offset of that bicrystal's grains, and r²SCAN relaxed the 20 Å between them again, in a slab with about 7 Å or more of each. At 1.3 guests per nm², a learned potential proposed the guest's sites, r²SCAN relaxed 6 of them, and the lowest sound one was taken. Each denser cell starts from that site in a smaller repeat, with no new search, so it needn't be the lowest form at its coverage, and whether it would form wasn't calculated. Every cell was relaxed as a bicrystal with guests at one of its two boundaries, whose grains could part and slide, and then between perfect crystals as the clean one was. The guests are an ordered array, and not a random one. The dilute guest had no moment over 0.1 μB, so no cell has spin.", "tests": "On 15 ordered grain boundaries in 11 conductors, 25 Å of each crystal in the slab changed the resistance by at most 0.5%. Relaxing a region about 10 Å thicker around each of those boundaries changed its resistance by at most 2%. As a second code, SIESTA with TBtrans repeated 200 of our smaller ordered boundaries in PBEsol, on the same structures and by the same formula. Of those, 95 had a guest, and 183 were drawn at random. It gave no result on 2 more. Our DFT code's whole resistance differed from SIESTA's by a median 1.3%, and by at most 20%. In seven null tests, in which the guest was the host's own atom in a shaken supercell, the resistance came within 1.5% of the clean boundary's, and our margin for a real change is twice that. Without the refined run, what the guests add in the main method moved by a median 0.2% of the clean boundary's resistance, and by at most 3%, in 51 cells of 19 cases. A null test at copper's coherent twin was then 3.6% off, so without that run the margin is 7% at a boundary that reflects under a tenth.", "lab_check": "We found no usable measurement of what a known amount of an impurity adds to a boundary's resistance. On elemental metals' clean boundaries this method missed its lab check, as in earlier studies, since real polycrystals resisted up to several times as much.", "the_dilute_site": {"about": "In r²SCAN, PBEsol and RPBE, on r²SCAN's structures, scaled to each method's lattice, at a fixed length and at 0 K. A negative energy favours the boundary over the guest's lowest site in the bulk. In 20 tests, twice the area moved such an energy by about 0.04 eV on average (3 to 6% of the mean size), and by 0.2 eV at most. The lab check above isn't of these energies.", "sort": "an added atom", "distance_from_the_boundary's_plane_A": 1.64, "segregation_energy_eV": {"r²SCAN": -0.08, "PBEsol": -0.08, "RPBE": -0.07}}, "by_coverage": [{"guests_per_nm2": 1.3, "guests'_spacing_along_their_rows_and_between_those_A": [9.4, 8.2], "doubts": ["Some of these results are doubtful; see the notes after them."], "results": {"r²SCAN": {"specific_resistance_fOhm_m2": 0.177, "conductance_per_fOhm_m2": 1.417, "perfect_crystal's_ballistic_conductance_per_fOhm_m2": 1.89, "percent_of_channels_reflected": 25.1, "program's_estimate_of_the_k_sum's_error_in_the_conductance_percent": 0.8}, "PBEsol": {"specific_resistance_fOhm_m2": 0.172, "conductance_per_fOhm_m2": 1.439, "perfect_crystal's_ballistic_conductance_per_fOhm_m2": 1.91, "percent_of_channels_reflected": 24.8, "program's_estimate_of_the_k_sum's_error_in_the_conductance_percent": 0.8}, "LAK": {"specific_resistance_fOhm_m2": 0.181, "conductance_per_fOhm_m2": 1.391, "perfect_crystal's_ballistic_conductance_per_fOhm_m2": 1.86, "percent_of_channels_reflected": 25.2, "program's_estimate_of_the_k_sum's_error_in_the_conductance_percent": 0.6}, "PBEsol+SOC": {"specific_resistance_fOhm_m2": 0.206, "conductance_per_fOhm_m2": 1.321, "perfect_crystal's_ballistic_conductance_per_fOhm_m2": 1.81, "percent_of_channels_reflected": 27.2, "program's_estimate_of_the_k_sum's_error_in_the_conductance_percent": 0.8}}, "clean_boundary's_specific_resistance_fOhm_m2": {"r²SCAN": 0.0979, "PBEsol": 0.0965, "LAK": 0.0996, "PBEsol+SOC": 0.137}, "added_resistance_fOhm_m2": {"r²SCAN": 0.0792, "PBEsol": 0.0758, "LAK": 0.0817, "PBEsol+SOC": 0.068}, "added_as_percent_of_the_clean": {"r²SCAN": 81, "PBEsol": 79, "LAK": 82, "PBEsol+SOC": 50}, "agreement": "All 4 methods with a value have it raise the resistance, by 50% to 82%.", "in_r²SCAN": {"guest's_neighbours_within_1.25_times_its_shortest_bonds_A": {"Ir": [1.91, 1.91, 1.91, 1.92]}, "widening_over_the_clean_boundary_A": 0.08, "grains'_slide_from_the_start_A": 0.0, "largest_change_in_a_distance_under_3.5_A_from_the_start_A": 0.02, "guest's_Bader_charge_e": -0.93}, "notes_on_the_results": {"doubts": ["In r²SCAN and PBEsol and LAK and PBEsol+SOC this cell or the clean one lacks the second, refined self-consistent run, so their difference is less sure."]}}, {"guests_per_nm2": 3.12, "guests'_spacing_along_their_rows_and_between_those_A": [4.7, 6.8], "doubts": ["Some of these results are doubtful; see the notes after them."], "results": {"r²SCAN": {"specific_resistance_fOhm_m2": 0.329, "conductance_per_fOhm_m2": 1.165, "perfect_crystal's_ballistic_conductance_per_fOhm_m2": 1.89, "percent_of_channels_reflected": 38.3, "program's_estimate_of_the_k_sum's_error_in_the_conductance_percent": 0.9}, "PBEsol": {"specific_resistance_fOhm_m2": 0.315, "conductance_per_fOhm_m2": 1.194, "perfect_crystal's_ballistic_conductance_per_fOhm_m2": 1.91, "percent_of_channels_reflected": 37.6, "program's_estimate_of_the_k_sum's_error_in_the_conductance_percent": 0.9}, "LAK": {"specific_resistance_fOhm_m2": 0.343, "conductance_per_fOhm_m2": 1.134, "perfect_crystal's_ballistic_conductance_per_fOhm_m2": 1.86, "percent_of_channels_reflected": 38.9, "program's_estimate_of_the_k_sum's_error_in_the_conductance_percent": 0.9}, "PBEsol+SOC": {"specific_resistance_fOhm_m2": 0.347, "conductance_per_fOhm_m2": 1.113, "perfect_crystal's_ballistic_conductance_per_fOhm_m2": 1.81, "percent_of_channels_reflected": 38.6, "program's_estimate_of_the_k_sum's_error_in_the_conductance_percent": 0.8}}, "clean_boundary's_specific_resistance_fOhm_m2": {"r²SCAN": 0.0979, "PBEsol": 0.0965, "LAK": 0.0996, "PBEsol+SOC": 0.137}, "added_resistance_fOhm_m2": {"r²SCAN": 0.231, "PBEsol": 0.218, "LAK": 0.243, "PBEsol+SOC": 0.21}, "added_as_percent_of_the_clean": {"r²SCAN": 236, "PBEsol": 226, "LAK": 244, "PBEsol+SOC": 153}, "agreement": "All 4 methods with a value have it raise the resistance, by 153% to 244%.", "in_r²SCAN": {"guest's_neighbours_within_1.25_times_its_shortest_bonds_A": {"Ir": [1.9, 1.91, 1.91, 1.92]}, "widening_over_the_clean_boundary_A": 0.19, "grains'_slide_from_the_start_A": 0.01, "largest_change_in_a_distance_under_3.5_A_from_the_start_A": 0.3, "guest's_Bader_charge_e": -0.93}, "notes_on_the_results": {"doubts": ["In r²SCAN and PBEsol and LAK and PBEsol+SOC this cell or the clean one lacks the second, refined self-consistent run, so their difference is less sure."]}}, {"guests_per_nm2": 5.21, "guests'_spacing_along_their_rows_and_between_those_A": [4.7, 4.1], "doubts": ["Some of these results are doubtful; see the notes after them."], "results": {"r²SCAN": {"specific_resistance_fOhm_m2": 0.518, "conductance_per_fOhm_m2": 0.9561, "perfect_crystal's_ballistic_conductance_per_fOhm_m2": 1.89, "percent_of_channels_reflected": 49.5, "program's_estimate_of_the_k_sum's_error_in_the_conductance_percent": 0.8}, "PBEsol": {"specific_resistance_fOhm_m2": 0.497, "conductance_per_fOhm_m2": 0.982, "perfect_crystal's_ballistic_conductance_per_fOhm_m2": 1.92, "percent_of_channels_reflected": 48.8, "program's_estimate_of_the_k_sum's_error_in_the_conductance_percent": 0.6}, "LAK": {"specific_resistance_fOhm_m2": 0.543, "conductance_per_fOhm_m2": 0.9251, "perfect_crystal's_ballistic_conductance_per_fOhm_m2": 1.86, "percent_of_channels_reflected": 50.2, "program's_estimate_of_the_k_sum's_error_in_the_conductance_percent": 0.9}, "PBEsol+SOC": {"specific_resistance_fOhm_m2": 0.55, "conductance_per_fOhm_m2": 0.9082, "perfect_crystal's_ballistic_conductance_per_fOhm_m2": 1.81, "percent_of_channels_reflected": 49.9, "program's_estimate_of_the_k_sum's_error_in_the_conductance_percent": 0.7}}, "clean_boundary's_specific_resistance_fOhm_m2": {"r²SCAN": 0.0979, "PBEsol": 0.0965, "LAK": 0.0996, "PBEsol+SOC": 0.137}, "added_resistance_fOhm_m2": {"r²SCAN": 0.42, "PBEsol": 0.4, "LAK": 0.443, "PBEsol+SOC": 0.412}, "added_as_percent_of_the_clean": {"r²SCAN": 429, "PBEsol": 415, "LAK": 445, "PBEsol+SOC": 300}, "agreement": "All 4 methods with a value have it raise the resistance, by 300% to 445%.", "in_r²SCAN": {"guest's_neighbours_within_1.25_times_its_shortest_bonds_A": {"Ir": [1.92, 1.92, 1.92, 1.92]}, "widening_over_the_clean_boundary_A": 0.37, "grains'_slide_from_the_start_A": 0.0, "largest_change_in_a_distance_under_3.5_A_from_the_start_A": 0.24, "guest's_Bader_charge_e": -0.92}, "notes_on_the_results": {"doubts": ["In r²SCAN and PBEsol and LAK and PBEsol+SOC this cell or the clean one lacks the second, refined self-consistent run, so their difference is less sure."]}}], "the_boundary": {"about": "In r²SCAN, for the clean boundary in the periodic bicrystal. A bond joins atoms within 3.28 Å. An atom is disturbed if its neighbours lie, as a root mean square, over a tenth of the shortest bond from their places in either grain. So small an energy is sensitive to the k-points. ", "lattice_constants_A": [3.845, 3.845, 3.845], "energy_J_m2": 0.236, "excess_volume_A3_per_A2": 0.0, "repeat's_area_A2": 6.4, "the_boundary's_plane_is": "a mirror", "disturbed_atoms_per_nm2": 15.6, "net_bonds_missing_per_nm2": 0.0, "shortest_distances_A": {"bicrystal": {"Ir–Ir": 2.71}, "bulk": {"Ir–Ir": 2.72}}}, "structure_at_5.21_guests_per_nm2": {"guest's_place_among_the_atoms_between_counted_from_0": 12, "repeat_in_the_plane_A": [[4.0782, -2.3546, 0.0], [4.0782, 2.3546, 0.0]], "lower_crystal": {"fills_the_heights_below_A": 3.313, "vectors_A": [[1.3594, -2.3546, 0.0], [2.7188, 0.0, 0.0], [1.3594, -0.7849, 2.2199]], "atoms_A": [["Ir", 3.398, 1.179, 6.643]]}, "atoms_between_A": [["Ir", 6.119, -0.39, 4.428], ["Ir", 0.679, -0.393, 4.427], ["Ir", 3.397, -0.39, 4.428], ["Ir", 4.757, -1.176, 6.622], ["Ir", 3.398, 1.178, 6.657], ["Ir", 2.039, -1.176, 6.657], ["Ir", 2.027, 0.4, 8.864], ["Ir", 4.757, 0.38, 8.864], ["Ir", 3.41, -1.954, 8.864], ["Ir", 6.254, -0.312, 11.105], ["Ir", 4.757, 1.804, 11.106], ["Ir", 3.26, -0.312, 11.105], ["N", 4.757, -1.176, 11.931], ["Ir", 2.038, -1.176, 13.535], ["Ir", 3.398, 1.178, 13.537], ["Ir", 4.757, -1.176, 13.847], ["Ir", 6.144, -0.376, 15.894], ["Ir", 4.757, 1.931, 15.894], ["Ir", 3.37, -0.376, 15.894], ["Ir", 2.03, 0.398, 18.103], ["Ir", 3.406, -1.957, 18.103], ["Ir", 4.757, 0.384, 18.103], ["Ir", 2.038, -1.177, 20.316], ["Ir", 3.397, 1.178, 20.316], ["Ir", 4.757, -1.177, 20.341], ["Ir", 6.116, -0.392, 22.546], ["Ir", 3.397, -0.392, 22.546], ["Ir", 0.679, -0.392, 22.546]], "upper_crystal": {"fills_the_heights_above_A": 23.658, "vectors_A": [[-1.3594, 2.3546, 0.0], [-2.7188, 0.0, 0.0], [-1.3594, 0.7849, 2.2199]], "atoms_A": [["Ir", 3.398, 1.178, 20.328]]}}, "run_times": ["r²SCAN relaxation between two leads, in our DFT code, 2 runs (15 to 46 atoms): 10 to 176 s each on 16 vCPUs (AMD EPYC, Intel Xeon 6975P-C).", "r²SCAN relaxation of a bicrystal and its third vector, in our DFT code, 2 runs (144 to 145 atoms): 71 to 404 s each on 32 vCPUs (AMD EPYC 9755, Intel Xeon).", "r²SCAN relaxation between two leads, in our DFT code, 2 runs (76 to 169 atoms): 318 to 880 s each on 32 vCPUs (AMD EPYC 9755, Intel Xeon).", "r²SCAN transmission in our DFT code, in which at least one calculation stopped for want of memory: 1,993 s on 32 vCPUs (AMD EPYC 9755).", "r²SCAN transmission in our DFT code (265 atoms): 439 s on one H100.", "PBEsol transmission in our DFT code, in which at least one calculation stopped for want of memory (265 atoms): 673 s on 32 vCPUs (Intel Xeon).", "PBEsol transmission in our DFT code (265 atoms): 450 s on one H100.", "LAK transmission in our DFT code, in which at least one calculation stopped for want of memory: 1,041 s on 32 vCPUs (AMD EPYC).", "LAK transmission in our DFT code (265 atoms): 490 s on one H100.", "transmission in our DFT code, with no result as it ran out of memory: 195 s on one H100.", "PBEsol+SOC transmission in our DFT code, in which at least one calculation stopped for want of memory: 4 s on 32 vCPUs (AMD EPYC).", "PBEsol+SOC transmission in our DFT code, 2 runs (116 to 265 atoms): 453 to 5,113 s each on one H100.", "r²SCAN transmission in our DFT code, 2 runs (23 to 70 atoms): 168 to 2,201 s each on 16 vCPUs (Intel Xeon 6975P-C).", "PBEsol transmission in our DFT code, 2 runs (23 to 70 atoms): 214 to 1,196 s each on 16 vCPUs (AMD EPYC 9755, Intel Xeon).", "LAK transmission in our DFT code, 2 runs (23 to 70 atoms): 182 to 1,461 s each on 16 vCPUs (Intel Xeon 6975P-C).", "PBEsol+SOC transmission in our DFT code, 2 runs (23 to 70 atoms): 345 to 2,441 s each on 32 vCPUs (AMD EPYC, AMD EPYC 9755).", "r²SCAN relaxation of a bicrystal and its third vector, in our DFT code, 4 runs (36 to 61 atoms): 13 to 200 s each on 16 vCPUs (Intel Xeon 6975P-C).", "r²SCAN transmission in our DFT code (116 atoms): 1,393 s on 32 vCPUs (AMD EPYC).", "PBEsol transmission in our DFT code (116 atoms): 1,728 s on 32 vCPUs (AMD EPYC 9755).", "LAK transmission in our DFT code (116 atoms): 2,243 s on 32 vCPUs (AMD EPYC 9755)."]}